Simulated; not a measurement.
{"step": "Al(CH3CH(CH2)CH3)I* → Al(CH3CH(CH2)CH3)* + I*", "abbreviations": {"CH3CH(CH2)CH3": "isobutyl, C4H9"}, "face": "η₂-CuAl(001)", "about": "Part of a network of reactions for the thermal atomic layer deposition of CuAl on itself. The slab was cut from the crystal at rev-vdW-DF2's lattice (a = 12.064, b = 4.085, c = 6.914 Å), and is 11.3 Å thick, with its lowest 70% of atoms held and Al and Cu outermost. That cell is monoclinic, with β = 124.9°. In rev-vdW-DF2 it had the lowest surface energy of 43 endings of 6 low-index faces that aren't polar, each in its smallest cell, at chemical potentials midway between those of the film's equilibria with its two neighbouring solids. In rev-vdW-DF2's tests of this slab with Cl, CO and an adatom, a finer k-mesh than the energies' moved an energy of adsorption by up to 0.02 eV (1.6%), a wider cell (where the site was the same) by 0.01 eV (1.1%), and more held layers by 0.05 eV (3.6%), where the percentages are of those energies' mean size. The film is taken to be this form of the crystal, though it may grow in another, or be amorphous.", "method": "Plane-wave PAW DFT in our DFT code. rev-vdW-DF2 made the structures and vibrations, from starts that learned potentials proposed, and r²SCAN+rVV10, optB88-vdW and RPBE are single points on those structures. optB88-vdW is close kin to rev-vdW-DF2, so their agreement shows little, and RPBE has no dispersion, so it binds large fragments too weakly. A star marks what is adsorbed. Each fragment is alone in its cell on a clean face, where a film that grows is crowded and rough. Energies are electronic, with no zero-point energy unless they say so. The slab is Al60Cu55, with its lowest 80 atoms held, in a cell of 1.23 nm² by 30 Å, with a dipole correction. Its k-mesh is 2×2 shifted for structures and 3×3 shifted for energies, which are extrapolated from a Gaussian smearing of 0.2 eV. Each energy had a search for lower electronic states. rev-vdW-DF2's also tested for a magnet, and the other methods have spin only where it found one. Wavenumbers are with the slab held still, so by the reduced mass the stretch of a bond to one of its atoms is too low, by up to about half where that atom is much the lighter. Reactants and products are each at their lowest found, and apart, from runs that aren't among those timed here. Atoms count as bonded within 1.22 times the sum of their covalent radii plus 0.1 Å, and hollows of different stacking aren't told apart.", "search": "The learned potential PET-MAD began 18 scans and 40 guesses with the bonds half made, and refined the lowest, which it also tried at 24 other places. Another learned potential climbed from 32 copies of the lowest tops. DFT tried 3 of the lowest paths, and a lower one may exist. Moves between sites and conformers are taken to be faster than the step. One calculator jumped between all these structures, which is the likely cause of any warning on its trajectory's energy.", "known_errors": ["Against 15 barriers of small molecules on Ru, Rh, Ir and NiAl, derived from measurements (three are those of functionals that match molecular beams, one of them RPBE), the mean absolute error was 0.41 eV (46% of the mean size) in rev-vdW-DF2, 0.50 (55%) in r²SCAN+rVV10, 0.35 (39%) in optB88-vdW and 0.16 (18%) in RPBE. On average rev-vdW-DF2 put the 7 from the gas 0.56 eV (77%) too low, the 5 splittings on the surface 0.29 eV (31%) too low and the 3 recombinations 0.28 eV (22%) too high. In rev-vdW-DF2, 29 differences between them of over 0.2 eV (0.87 on average) were 58% off, and 86% had the right sign. So rev-vdW-DF2 missed our pass mark (0.2 eV and 25%, with differences under 50% off and 85% right in sign). RPBE met it. Trends between faces are barely tested. No measured case had a halogen, a precursor or a large ligand, or was on Mo or a silicide.", "In all 26 whole reactions that were checked against tabulated enthalpies (of metal halides, carbonyls and RuO₄), all four methods put the way from the gaseous precursor to the film too far uphill, by a mean 1.6 to 1.9 eV a molecule (47% to 57% of the mean size). Their spread doesn't show this error, and how it's shared among the steps is unknown.", "A random 162 steps were searched again on PET-MAD alone, about three times as hard and from another seed. In rev-vdW-DF2 its top was over 0.1 eV lower (about 14% of a typical barrier) in 24, and that much higher in 11. Only 10 of the lower ones were converged saddles that lead to the products, and those were at most 0.5 eV lower.", "As a test of the program alone, VASP made r²SCAN+rVV10 single points on the same structures for 1099 steps of smaller fragments without spin. Its barriers differed from our DFT code's by a mean 0.004 eV (0.6% of their mean size), and by at most 0.03."], "outcome": "The top is a saddle that was converged on DFT's forces, with a negative curvature along its mode. DFT relaxations from its two sides gave the structures before and after it. Those could stop at 0.05 eV/Å, so either may be a shelf and no true minimum.", "top_above_the_reactants_eV": {"rev-vdW-DF2": 0.17, "r²SCAN+rVV10": 0.2, "optB88-vdW": 0.2, "RPBE": 0.21, "range": "0.04 eV, 21% of their mean size (0.03 eV without RPBE)"}, "reaction_energy_eV": {"rev-vdW-DF2": -0.07, "r²SCAN+rVV10": 0.05, "optB88-vdW": -0.09, "RPBE": -0.16, "range": "0.21 eV, of values near zero (0.14 eV without RPBE)", "signs": "differ"}, "rates": {"about": "By transition-state theory, at kT/h over the highest in free energy of the top and the two sides, with no tunnelling, diffusion or count of equivalent paths. Where two fragments meet, a constant is per site, and is to be multiplied by both coverages. The adsorbate's atoms vibrate harmonically on a rigid slab, with imaginary modes and those under 50 cm⁻¹ raised to that, which understates the entropy of what is loosely bound.", "°C": [200, 300, 400], "forward": {"rev-vdW-DF2_zero_point_change_to_the_top_eV": 0.0, "rev-vdW-DF2_prefactor_over_the_top_at_300_°C_per_s": "1.7e+12", "log10_rate_constant_per_s": {"rev-vdW-DF2": [10.5, 10.8, 11.0], "r²SCAN+rVV10": [10.2, 10.5, 10.8], "optB88-vdW": [10.1, 10.5, 10.8], "RPBE": [10.0, 10.4, 10.7], "range": [0.5, 0.4, 0.3], "range_without_RPBE": [0.4, 0.3, 0.2]}}, "backward": {"rev-vdW-DF2_zero_point_change_to_the_top_eV": 0.0, "rev-vdW-DF2_prefactor_over_the_top_at_300_°C_per_s": "1.6e+12", "log10_rate_constant_per_s": {"rev-vdW-DF2": [9.7, 10.1, 10.4], "r²SCAN+rVV10": [10.6, 10.9, 11.1], "optB88-vdW": [9.1, 9.7, 10.1], "RPBE": [8.2, 8.9, 9.4], "range": [2.4, 2.0, 1.7], "range_without_RPBE": [1.5, 1.2, 1.0]}}}, "in_rev-vdW-DF2": {"apart": {"Al(CH3CH(CH2)CH3)I*": "Al to 2 Al and 1 Cu; I to 1 Al", "Al(CH3CH(CH2)CH3)*": "Al to 3 Al and 2 Cu", "I*": "I to 2 Al"}, "along_the_path": {"before": {"eV_against_the_top_on_the_structures_mesh": -0.11, "parting_Al1–I15_Å": 2.77, "bonded": "Al to 3 Al and 2 Cu; I to 1 Al"}, "top": {"eV_against_the_top_on_the_structures_mesh": 0.0, "parting_Al1–I15_Å": 3.26, "bonded": "Al to 3 Al and 2 Cu; I to 2 Al"}, "after": {"eV_against_the_top_on_the_structures_mesh": -0.01, "parting_Al1–I15_Å": 3.81, "bonded": "Al to 3 Al and 2 Cu; I to 2 Al"}}, "at_the_top": {"bonds_to_the_slab_Å": {"Al1–Al(s)": [2.59, 2.8, 2.88], "Al1–Cu(s)": [2.67, 2.72], "I15–Al(s)": [2.84, 3.01]}, "own_bonds_Å": {"Al1–C2": 2.01, "C2–C5": 1.54, "C5–C7": 1.53, "C5–C11": 1.53}, "bader_charge_e": "not given, as its basins were doubtful", "work_function_eV": {"clean": 4.09, "with_it": 4.18}, "d_band_centre_of_the_bonded_atoms_when_clean_eV": -3.68, "largest_move_of_a_slab_atom_Å": 0.31, "wavenumbers_cm-1": "14i 34 43 52 69 84 92 102 138 182 202 238 264 344 363 471 563 640 787 899 941 944 988 998 1134 1163 1175 1276 1308 1343 1362 1389 1425 1434 1443 1450 2868 2891 2915 2919 2960 2963 2980 2994 3003", "structure_Å": "Al1 0.00 0.00 1.50; C2 -0.25 0.86 3.30; H3 0.68 0.64 3.86; H4 -0.27 1.95 3.14; C5 -1.48 0.42 4.11; H6 -1.47 0.98 5.06; C7 -1.45 -1.08 4.44; H8 -0.53 -1.34 4.98; H9 -1.48 -1.68 3.52; H10 -2.31 -1.36 5.06; C11 -2.78 0.78 3.38; H12 -3.67 0.55 3.99; H13 -2.87 0.21 2.44; H14 -2.81 1.86 3.13; I15 2.44 -1.96 2.44; Cu(s) 0.15 0.03 -1.21; Al(s) -1.23 1.92 -0.26; Al(s) 2.37 -0.40 0.07; Cu(s) 1.24 1.89 0.08; Al(s) -1.06 -1.99 0.24; Al(s) 2.42 -3.93 0.17"}}, "run_times": ["a search for a fragment's poses with the learned potential PET-MAD (130 atoms): 1,300 s on 16 vCPUs (Intel Xeon).", "a search for a step's saddles with the learned potential PET-MAD (130 atoms): 1,017 s on 16 vCPUs (AMD EPYC).", "rev-vdW-DF2 search for a saddle and its ends in our DFT code, with the learned potential PET-MAD choosing the steps, 2 runs (130 atoms): 467 to 3,917 s each on 16 vCPUs (AMD EPYC, Intel Xeon).", "rev-vdW-DF2 relaxation of a slab in our DFT code (115 atoms): 109 s on 16 vCPUs (Intel Xeon).", "rev-vdW-DF2 single point on a slab in our DFT code, with a search for lower electronic states, 3 runs (115 to 130 atoms): 36 to 668 s each on 16 vCPUs (AMD EPYC, Intel Xeon).", "r²SCAN+rVV10 single point on a slab in our DFT code, with a search for lower electronic states, 2 runs (115 to 130 atoms): 225 to 228 s each on 16 vCPUs (AMD EPYC).", "optB88-vdW single point on a slab in our DFT code, with a search for lower electronic states, 2 runs (115 to 130 atoms): 135 to 144 s each on 16 vCPUs (Intel Xeon).", "RPBE single point on a slab in our DFT code, with a search for lower electronic states, 2 runs (115 to 130 atoms): 85 to 89 s each on 16 vCPUs (AMD EPYC, Intel Xeon).", "searches for saddles and their ends with a learned potential, and not DFT (130 atoms): 25 s on one shared H100.", "rev-vdW-DF2 force constants of an adsorbate by finite differences in our DFT code, 3 runs (130 atoms): 707 to 1,322 s each on 16 vCPUs (AMD EPYC, Intel Xeon)."]}